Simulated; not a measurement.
{"formula": "Tl2CrHf2S6", "space_group": "C2/m", "property": "relaxed structure and formation energy", "method": {"name": "r²SCAN", "program": "our DFT code", "known_error": "On compounds other than oxides and halides in our tests, it missed measured formation enthalpies by 0.06 eV per atom and volumes by 1.6% on average. Its competing phases and elements may have used any of our builds. Put on one zero, their energies agreed within 0.13 meV per atom in nine of ten, but about one magnetic run in fifty ended in another state."}, "notes": ["A learned potential took the relaxation's first steps, and DFT finished it. No distortion of lower symmetry was looked for, except any that an order of spins or orbitals brings, so the crystal may be unstable against one.", "The values with spin–orbit coupling rest on a further run, with no atom moved and the spins started along c. All the others leave it out. In our tests on six compounds, our DFT code and VASP differed by 0.01 eV per atom on average in the coupling's effect on the formation energy.", "The hull is built from a list of measured and predicted phases of these elements, in the same method. Most of those were relaxed by a learned potential and then loosely by DFT, which in a few left the potential's cell as it was.", "In our tests the cohesive energies of 22 transition metals missed by 0.4 eV per atom on average, and a compound carries its elements' errors in proportion.", "Without spin–orbit coupling, which lowers free atoms of Tl, Pb, Bi and Po, the cohesive energy is too high.", "A label such as S1 counts that element's sites, in the structure's order.", "Our list of phases has no other structure of this formula, so none was compared.", "Its gap is called direct or indirect in the zone of the magnetic cell, which is twice as large as the crystal's primitive cell and folds its bands.", "r²SCAN can choose the wrong magnetic order, or give one to a crystal that really has none."], "caution": "Some of these results are doubtful; see the notes after them.", "values": {"formation_energy_eV_per_atom": -1.297, "energy_above_hull_meV_per_atom": 12, "cohesive_energy_eV_per_atom": 4.76, "band_gap_eV": 0.22, "gap_is_direct": false, "least_direct_gap_eV": 0.29, "density_g_per_cm3": 6.26, "volume_Å3_per_atom": 24.36, "magnetic_order": "antiferromagnetic", "kind_of_order_is_decided_in_this_method": true, "net_moment_μB_per_formula_unit": 0.0, "formation_energy_with_spin_orbit_eV_per_atom": -1.267, "band_gap_with_spin_orbit_eV": 0.18, "dimensions_of_bonding": 3, "is_polar": false, "nearest_neighbours_Å": {"Cr–S": 2.47, "Hf–S": 2.53, "Tl–S": 3.18}, "neighbours": {"Tl": "6 S (4 at 3.18 and 2 at 3.23 Å) and 3 Tl (1 at 3.63 and 2 at 3.70 Å)", "Cr": "6 S (2 at 2.47 and 4 at 2.61 Å) [CrS₆ octahedron]", "Hf": "6 S (2 at 2.53, 2 at 2.55 and 2 at 2.57 Å) [HfS₆ octahedron, angles 86 to 93°]", "S1": "1 Cr at 2.47 Å, 2 Hf at 2.57 Å and 2 Tl at 3.23 Å", "S2": "2 Hf at 2.53 and 2.55 Å, 1 Cr at 2.61 Å and 2 Tl at 3.18 Å"}, "shortest_distances_of_other_pairs_Å": {"Hf–Hf": 3.63, "Cr–Hf": 3.65}, "lowest_mixture_of_other_formulas": [{"formula": "TlHf4S8", "space_group": "R-3m", "share_of_atoms": 0.492, "formation_energy_eV_per_atom": -1.677, "structure_is_from": "Alexandria"}, {"formula": "TlCr3S5", "space_group": "C2/m", "share_of_atoms": 0.273, "formation_energy_eV_per_atom": -0.988, "structure_is_from": "the Materials Project"}, {"formula": "Tl2HfS3", "space_group": "P2_1/m", "share_of_atoms": 0.182, "formation_energy_eV_per_atom": -1.177, "structure_is_by_analogy": true}, {"formula": "Tl", "share_of_atoms": 0.053}], "energy_above_that_mixture_meV_per_atom": 12}, "structure": {"cell": {"a": 6.341, "b": 11.067, "c": 7.908, "beta": 105.03}, "sites": [["Tl", "4g", 0, 0.1638, 0], ["Cr", "2c", 0, 0, 0.5], ["Hf", "4h", 0, 0.3301, 0.5], ["S", "4i", 0.2675, 0, 0.3224], ["S", "8j", 0.2348, 0.1689, 0.6904]], "relaxed_in": "r²SCAN", "before_relaxation": {"source": "a calculated one from the Alexandria database", "space_group": "C2/m", "cell": {"a": 6.249, "b": 10.82, "c": 8.099, "beta": 105.12}, "sites": [["Tl", "4g", 0, 0.168, 0], ["Cr", "2c", 0, 0, 0.5], ["Hf", "4h", 0, 0.3319, 0.5], ["S", "4i", 0.2599, 0, 0.3186], ["S", "8j", 0.2267, 0.1622, 0.6853]]}}, "notes_on_the_results": {"notes": ["Through its 6 S, Tl shares edges with 3 Tl, 2 Cr and 4 Hf, and corners with 2 Cr and 4 Hf. Through its 6 S, Cr shares edges with 4 Tl and 6 Hf, and corners with 4 Tl. Through its 6 S, Hf shares edges with 4 Tl, 3 Cr and 3 Hf, and corners with 4 Tl.", "The formation energy is relative to hcp Tl, antiferromagnetic bcc Cr, hcp Hf and orthorhombic S₈.", "Spin–orbit coupling changes the gap by at most a third, and on average narrows the direct gaps by under a third of the least one, so the bands are taken not to be inverted by it.", "Calculated moments can open a gap as narrow as this crystal's in one that is really a metal, as r²SCAN's do in TaSe₂, though a real gap may also be wider."]}, "run_times": {"relaxation_and_ground_state": ["The learned potential PET-OMat, first guess at the structure, which DFT may not use (11 atoms): 8 s on 4 vCPUs (AMD EPYC).", "Our DFT code, r²SCAN single point (11 atoms, 40 k-points, spin-polarised): 24 s on 4 vCPUs (Intel Xeon).", "Our DFT code, r²SCAN single point, 8 runs (spin-polarised, light settings): from 13 s (11 atoms, 144 k-points) to 56 s (22 atoms, 72 k-points) on 16 vCPUs (Intel Xeon), summing to 3.5 min.", "Our DFT code, r²SCAN relaxation, 4 runs (spin-polarised): from 35 s (11 atoms, 360 k-points, 2 steps) to 86 s (22 atoms, 180 k-points, 5 steps) on 16 vCPUs (Intel Xeon), summing to 3.9 min.", "Our DFT code, r²SCAN single point with band energies, 4 runs (22 atoms, spin-polarised): from 15 s (24 k-points, bands at 15 k-points) to 2.1 min (180 k-points, bands at 47 k-points) on 16 vCPUs, summing to 3.8 min.", "Our DFT code, r²SCAN+SOC single point with band energies, 2 runs (22 atoms, 24 k-points): 75 s (bands at 15 k-points) and 91 s (with a search for the band edges over many further k-points) on 16 vCPUs.", "Together these used 3.8 vCPU-hours."]}}